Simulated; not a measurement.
{"formula": "CaY12Ni6", "space_group": "Im-3", "property": "Bader charges", "method": {"name": "r²SCAN, with Bader's analysis of the density", "program": "our DFT code", "known_error": "In our tests on over 100 crystals, our DFT code's and VASP's mean charges of an element differed by 0.01 e in the median, and by about 0.3 e at most, in perchlorates, where our DFT code's match a calculation with all the electrons."}, "notes": ["A Bader charge is not an oxidation state: in a salt it's usually smaller, and in an alloy it also counts how the atoms share the space.", "Our own script averages the atoms' charges, and gives any maximum of the density on a bond between two like atoms of a non-metal or metalloid to those atoms.", "Electrons between the atoms, as in an electride, count as an atom's unless the density has a maximum there."], "caution": "The crystal's structure or ground state is in some doubt; see the notes after the results.", "structure": {"cell": {"a": 9.943}, "sites": [["Ca", "2a", 0, 0, 0], ["Y", "24g", 0, 0.1868, 0.3154], ["Ni", "12e", 0.1208, 0, 0.5]], "relaxed_in": "r²SCAN", "starting_structure": "a calculated one from the Alexandria database"}, "values": {"mean_charges_e": {"Ca": 0.93, "Y": 0.9, "Ni": -1.95}, "mean_basin_volumes_Å3": {"Ca": 19.8, "Y": 25.4, "Ni": 27.7}}, "ground_state": {"method": "r²SCAN", "program": "our DFT code", "energy_above_hull_meV_per_atom": 54, "magnetic_order": "ferromagnetic"}, "notes_on_the_results": {"notes": ["The remaining notes are on the crystal's structure and ground state.", "DFT often gives a metal weak moments that the real one lacks, so this one's may not be real."]}, "run_times": {"this_property": ["Our DFT code, r²SCAN single point with Bader charges (19 atoms, 6×6×6 k-mesh, spin-polarised): 73 s on 16 vCPUs (Intel Xeon)."]}}